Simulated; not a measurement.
{"property": "adsorption energy beyond DFT", "adsorbate": "H2S", "adsorbate_name": "hydrogen sulfide", "adsorbate_formula": "H2S", "surface": "amorphous SiO₂ with 4.1 OH per nm²", "series": ["Adsorption of the hydrides of Si, P, S and Cl on amorphous SiO₂ with 4.1 OH per nm², changing the element", "Adsorption of the hydrides of group 16 on amorphous SiO₂ with 4.1 OH per nm², changing the element", "Adsorption of H2S and the thiols, RSH, on amorphous SiO₂ with 4.1 OH per nm², changing the group R", "Adsorption of H2S on hydroxylated amorphous oxides, changing the oxide", "Adsorption of H2S on hydroxylated SiO₂, changing its form and face", "Adsorption of H2S on the metals, nitrides and oxides that meet in selective deposition, changing the surface", "Adsorption of H2S on amorphous SiO₂, changing how the surface is ended"], "definition": "The energy of the slab with one adsorbate, less those of the relaxed clean slab and the free adsorbate, so that a negative one means binding. It has no zero-point, thermal or spin–orbit term.", "slab": "The slab was cut from a glass that the learned potential PET-MAD-S 1.6 quenched from the melt, and that r²SCAN+rVV10 relaxed to zero stress. Its lower part is held, and the cut bonds there are capped with H or OH. That potential chose which silanols to condense, and annealed the top, and r²SCAN+rVV10 then chose among several forms. Its cell has 60 O, 29 Si and 12 H, and one adsorbate on one side, which is 0.69 per nm².", "structures": "A value beyond DFT is from single points on r²SCAN+rVV10's lattice and structures, and not at its own minimum. The structure with the adsorbate is the lowest found in which it stays whole, from poses that learned potentials proposed. No atom of it is within bonding distance of the surface. It donates 1 hydrogen bond and accepts 1 hydrogen bond.", "methods": {"RPA": "Exact exchange and the RPA's correlation on PBEsol's orbitals, with PAW, cutoffs of 570 eV for the orbitals and 200 eV for the response, and the DFT code's own corrections for that cutoff and for the mesh. It takes the whole slab, without spin, in a cell 22 Å high, with the Γ point, and the free adsorbate in a box. rSE adds renormalised single excitations.", "CCSD(T)-corrected": "The slab's value in RPA+rSE, plus CCSD(T)'s less RPA+rSE's on the slab's atoms that lie round the adsorbate, which are cut alike from the clean slab. With H on their 13 cut bonds they make a cluster of 2 separate pieces, H14O11Si7 and H2O. CCSD(T) is MP2, extrapolated from triple- and quadruple-zeta sets with half of the counterpoise correction, plus its difference from MP2 in the smaller set, with frozen cores, frozen natural orbitals and a tolerance of 1 meV. The sets are correlation-consistent, with diffuse functions on O and S. The cluster's RPA is extrapolated like its MP2, and its functionals take the larger set.", "the functionals": "Plane-wave PAW DFT, with a dipole correction and Gaussian smearing of 0.01 eV, extrapolated to none. r²SCAN+rVV10 relaxed the slabs at a cutoff of 570 eV with the Γ point. rev-vdW-DF2, RPBE-D3, HSE06-D3 and ωB97M-V are self-consistent single points on those structures, at 510 eV (570 for ωB97M-V). D3 is the dftd3 library's, with zero damping for RPBE and Becke–Johnson damping for HSE06. The free adsorbate is in a box, at Γ. The DFT code's cutoffs are the middle of a smooth edge, and its single points have its search for lower electronic states. The slab's runs have no spin, and that with the adsorbate was tested for a magnetic state."}, "known_errors": {"beyond DFT": "Against 14 measured energies of small molecules on hydroxylated silica, CCSD(T)-corrected erred by 0.43 eV (79%) on average, nearly all by binding too strongly, which missed our marks; r²SCAN+rVV10 erred by 0.51 eV (95%) in the same cases. All but one set a powder against the best site of one patch of glass, which is a hollow or a strained Si. In tests of convergence alone, a finer mesh or a higher response cutoff moved the RPA by 0.01 eV (1%) on average. A larger cluster moved the corrected value by 0.01 eV (1%). It also keeps the difference between RPA+rSE in plane waves and in Gaussians, which was 0.02 eV (2%) on average and 0.09 eV at most.", "the functionals": "Against 14 measured energies of small molecules on hydroxylated silica, r²SCAN+rVV10 failed our check. It missed them by 0.51 eV on average (95% of their mean), mostly binding too strongly, and changes between like cases by 0.30 eV (326%). The other methods' errors in the energies were 83% in rev-vdW-DF2, 78% in RPBE-D3, 101% in HSE06-D3 and 93% in ωB97M-V. All but one of those cases set a powder against the best site of a small patch of glass, which has deep hollows and strained Si. They leave out additions across a Si–O bond, by a rule made after the first results. On quartz, the one crystal, r²SCAN+rVV10's error was 5%. In 76 adsorptions of molecules on silicon and, less often, its oxide and nitride, mostly weak ones, the mean differences from our values corrected to CCSD(T) were 8% (0.05 eV) for r²SCAN+rVV10, 10% for rev-vdW-DF2, 12% for ωB97M-V, 15% for RPBE-D3 and 17% for HSE06-D3. In 70 random cases, two searches that were at least as thorough as this one differed by over 0.05 eV in five (by up to 1.2 eV, or about 50%), and in a sixth only one of them found a minimum with the molecule whole. So a lower structure is missed in a few per cent or more. In 25 cases, 1.3 to 2 times the area moved the energy by 0.02 eV on average (1%), and 0.19 at most. In 27 cases on nine crystalline faces, a slab half as thick again moved it by 0.01 eV on average (1%) and 0.08 at most, but on rutile TiO₂(110) the thickness moved it by up to 0.3 eV (12%). "}, "notes": ["This is one patch of 1.5 nm² of one glass, whose sites differ from each other and from other patches'. It has strained small rings, and hollows about 5 Å deep.", "The energies here count from a higher, metastable form."], "adsorption_energy_eV": {"CCSD(T)-corrected": -0.45, "RPA+rSE": -0.47, "RPA": -0.37, "r²SCAN+rVV10": -0.5, "rev-vdW-DF2": -0.5, "RPBE-D3": -0.51, "HSE06-D3": -0.56, "ωB97M-V": -0.46}, "agreement": "All the methods agree on the sign.", "by_how_much_each_binds_more_than_that_CCSD(T)_value_percent": {"RPA+rSE": 4, "RPA": -18, "r²SCAN+rVV10": 11, "rev-vdW-DF2": 11, "RPBE-D3": 13, "HSE06-D3": 24, "ωB97M-V": 2}, "parts_of_RPA+rSE_eV": {"without_correlation": 0.16, "RPA_correlation": -0.53, "single_excitations": -0.1}, "the_cluster": {"adsorption_energy_on_it_alone_eV": {"r²SCAN+rVV10": -0.47, "ωB97M-V": -0.42, "Hartree–Fock": -0.01, "MP2": -0.45, "RPA": -0.35, "RPA+rSE": -0.44, "CCSD(T)": -0.42}, "the_slab's_CCSD(T)_value_with_r²SCAN+rVV10_in_place_of_RPA+rSE_eV": -0.45, "whole_counterpoise_correction_of_extrapolated_MP2_eV": 0.007, "largest_T1_diagnostic": 0.012, "structure": {"about": "In Å, with z along the outward normal. The cluster's last 13 H are its caps.", "adsorbate": ["S 0.00 0.00 0.00", "H 0.44 0.13 -1.26", "H -0.82 -1.02 -0.32"], "cluster": ["O -1.92 -0.11 -4.56", "Si -0.31 -0.08 -4.44", "Si -3.20 -1.02 -4.19", "Si 0.40 -3.11 -3.97", "O 0.34 -1.47 -3.88", "O -1.09 -3.65 -3.74", "O 0.09 1.18 -3.46", "O 1.34 -3.80 -2.84", "Si -0.43 2.73 -3.36", "O -2.91 -1.57 -2.70", "O -1.94 2.76 -2.76", "Si -3.35 -2.71 -1.65", "Si -0.43 5.06 -1.74", "Si -2.46 3.22 -1.27", "O -1.46 4.38 -0.69", "O 0.37 3.78 -2.39", "O -2.39 -2.48 -0.36", "H -2.48 -3.07 0.39", "O -5.27 1.70 -0.49", "H -4.35 1.54 -0.20", "O -2.54 1.94 -0.27", "H -1.76 1.36 -0.15", "H 0.16 0.18 -5.83", "H -3.29 -2.18 -5.12", "H -4.48 -0.28 -4.31", "H 0.85 -3.57 -5.31", "H -1.66 -4.38 -3.48", "H 1.70 -4.60 -2.43", "H -0.22 3.34 -4.70", "H -3.13 -4.08 -2.18", "H -4.78 -2.48 -1.33", "H -1.28 5.85 -2.68", "H 0.59 6.03 -1.26", "H -3.84 3.76 -1.36", "H -5.35 2.50 -1.02"]}}, "run_times": ["r²SCAN+rVV10 and ωB97M-V on capped clusters or the free adsorbate, in a quadruple-zeta basis, in the DFT code (38 atoms): 8 s on one H200.", "r²SCAN+rVV10 and ωB97M-V on capped clusters or the free adsorbate, in a quadruple-zeta basis, in the DFT code (3 atoms): 3 s on 16 vCPUs (AMD EPYC).", "MP2 on capped clusters or the adsorbate, in triple- and quadruple-zeta bases, in the DFT code (38 atoms): 102 s on one H200.", "MP2 on capped clusters or the adsorbate, in triple- and quadruple-zeta bases, in the DFT code (3 atoms): 4 s on 16 vCPUs (AMD EPYC).", "the RPA on PBEsol's orbitals, for capped clusters or the adsorbate, in triple- and quadruple-zeta bases, in the DFT code (38 atoms): 91 s on one H200.", "the RPA on PBEsol's orbitals, for capped clusters or the adsorbate, in triple- and quadruple-zeta bases, in the DFT code (3 atoms): 4 s on 16 vCPUs (AMD EPYC).", "CCSD(T) on capped clusters or the free adsorbate, in a triple-zeta basis, in the DFT code (38 atoms): 34 s on one H200.", "CCSD(T) on capped clusters or the free adsorbate, in a triple-zeta basis, in the DFT code (3 atoms): 2 s on 16 vCPUs (AMD EPYC).", "the RPA on PBEsol's orbitals, in the DFT code, 3 runs (3 to 104 atoms): 19 to 73 s each on one H200."]}